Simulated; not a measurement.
{"material": "amorphous SiO₂/largely crystalline HfO₂ with an oxide layer of 75% Al and 25% Gd", "family": "dipole layers between amorphous silica and largely crystalline hafnia", "design": {"dopant": "Al", "codopant": "Gd", "share": 25}, "added_cations_1e14_per_cm2": {"Al": 5.44, "Gd": 1.81}, "method": "Learned potentials made this structure. NEP89 quenched the two films, and PET-MAD relaxed them, and then, with every mass set to 25 u, melted the middle of the stack at 5000 K, held it at 3200 K for 4.5 ps, cooled it to 1400 K in 9 ps and then to 100 K, and relaxed it. r²SCAN in VASP at 420 eV (PAW, Γ point, dipole correction) then relaxed it for up to 12 steps, towards 0.12 eV/Å. Atoms tagged 0 stayed where the potentials put them, and those tagged 2 moved as one body. A threshold shift is the vacuum step of a blank, which is the same stack with a layer of HfO₂, less this stack's. The learned potential is poor for open 4f shells, so it melted Y in place of Gd, and only the DFT relaxation tells the two apart. There Gd is trivalent, with its 4f electrons held in the core, so their levels are left out of the gap. Our DFT code has no PAW file of Eu, Gd or Yb with 4f in the core, so VASP calculated these cells. The undoped ones are our DFT code's.", "check_against_measurements": "This method missed its check: for six elements, differences between mean shifts were 0.32 V off, where 0.25 was allowed and predicting no change gives 0.44. That supports a large change's direction, and not its size. The other quantities are unchecked. Measured with Al alone, in other stacks: +40 mV for each 10¹⁴/cm² (Suarez-Segovia et al., IEEE Electron Device Letters), and +0.12 V for 0.56 nm of its oxide (Zheng et al., IEEE Transactions on Electron Devices, 2022). Measured with Gd alone, in other stacks: about −0.35 V from a cap of unknown dose, though +0.11 V without the gate's silicon overlayer (Caraveo-Frescas et al., Applied Physics Letters, 2012).", "limits": "There is no silicon channel, gate metal or fixed charge, and the layer was put at the interface by hand. The potentials have no explicit long-range electrostatics. PET-MAD's energies favour large dipoles more than r²SCAN's do, so it probably exaggerates differences between layers. The slab's free faces can set its gap. The melt's height is fixed by an assumed volume for each oxide, which the added thickness mostly repeats.", "note": "This is one small glass. Its step scatters from glass to glass by 0.6 to 1.2 V, depending on the layer, so only the mean of many is a prediction. A state's shares are of its weight inside VASP's PAW spheres, and another division would give other shares.", "zero_of_the_shifts": "The blank only adds HfO₂ to HfO₂, which should shift nothing, yet its vacuum step lies 0.26 ± 0.05 V from that of the stack with no layer, for an unknown cause. So the zero of these shifts is unsure by about that much, and those from the blank were mostly more negative than the measured ones. This layer's mean shift is negative from the blank and positive from the stack with no layer, so the calculation doesn't show which way it moves a threshold.", "threshold_shift_of_all_cells_V": {"mean": -0.094, "standard_error": 0.076, "cells": 127, "mean_from_the_stack_with_no_layer": 0.171}, "r2SCAN": {"vacuum_step_hafnia_less_silica_eV": -0.844, "slab_gap_eV": 4.539, "highest_filled_state_shares": {"O": 0.85, "Si": 0.0, "Hf": 0.06, "Al": 0.0, "Gd": 0.09}, "lowest_empty_state_shares": {"O": 0.15, "Si": 0.0, "Hf": 0.85, "Al": 0.0, "Gd": 0.0}, "threshold_shift_V": 0.297, "largest_force_left_eV_per_angstrom": 0.129, "dopants": {"Al": {"effective_coordination_number": 4.0, "oxygen_bond_angstrom": 1.78, "share_of_its_oxygens_on_Si": 0.44, "share_of_its_oxygens_on_Hf": 0.5}, "Gd": {"effective_coordination_number": 4.8, "oxygen_bond_angstrom": 2.251, "share_of_its_oxygens_on_Si": 0.33, "share_of_its_oxygens_on_Hf": 0.67}}, "Si_O_Si_bridges": 42, "oxygens_on_one_Si": 12, "O_O_bonds": 0}, "structure_from_the_learned_potentials": {"cell_angstrom": [10.5, 10.5, 28.0], "elements": "O O Si Si O O O O O Si O O O Si Si Si O O Si O Si O O Si O Si O Si O O O O O O O Si Si O Si O Si Si Si O O O Si Si O Si O O O O Si O O Si O O O O O O Si O O O O O Si O Hf O O O O Hf Hf Hf O O O O O Hf O Hf O Hf O O O O Hf Hf O O Hf O O O Hf Hf Hf O O O O Hf O O Hf O O Hf Hf O O O O O O O O Hf O Hf O O O O Hf O O O Hf Hf O Hf O O Hf O O O Al O Gd O Al Al O Al O Al O O O O O O Al Gd", "tags": "01011100010100111110101100111011011000000010000101000001101110110101001122121222111121212111222212121112122211222112112212211112111212212221121211111111111111111111", "positions_angstrom": [[4.548, 9.423, 6.078], [9.938, 3.599, 9.056], [1.286, 8.733, 8.688], [0.544, 2.484, 9.545], [5.296, 1.762, 12.876], [4.585, 2.919, 10.51], [8.358, 1.677, 8.249], [8.595, 7.397, 7.542], [8.01, 4.345, 7.354], [4.025, 6.715, 10.044], [7.079, 8.586, 5.589], [10.352, 1.661, 10.705], [4.397, 6.359, 8.465], [4.321, 5.8, 6.969], [3.724, 9.729, 11.224], [4.878, 3.128, 12.088], [9.359, 5.734, 13.254], [9.312, 0.282, 15.644], [10.25, 7.081, 13.599], [0.946, 1.65, 8.231], [9.369, 7.241, 9.051], [2.76, 8.645, 8.0], [5.936, 1.168, 9.463], [5.725, 5.917, 12.609], [8.089, 6.135, 5.363], [7.242, 4.876, 6.009], [9.095, 5.987, 10.051], [4.379, 1.649, 9.515], [3.498, 0.45, 10.151], [6.336, 0.711, 5.107], [3.671, 8.267, 10.455], [2.805, 5.697, 10.378], [6.229, 2.314, 7.146], [2.601, 9.892, 12.422], [3.349, 3.893, 12.349], [0.662, 1.818, 6.62], [0.393, 9.435, 6.013], [3.767, 2.085, 8.081], [6.037, 2.273, 5.548], [2.039, 2.406, 6.044], [8.977, 3.139, 7.818], [6.831, 1.205, 8.147], [10.375, 8.87, 11.102], [0.237, 0.528, 5.714], [6.647, 10.227, 7.526], [4.456, 2.57, 5.408], [3.451, 2.866, 6.663], [6.245, 0.326, 12.74], [1.895, 8.942, 5.571], [2.268, 4.366, 11.109], [9.952, 2.892, 6.535], [6.951, 3.549, 5.037], [3.434, 4.455, 6.945], [9.718, 8.455, 5.42], [8.378, 7.651, 5.955], [5.129, 6.346, 11.172], [1.91, 3.209, 10.055], [3.227, 8.516, 6.426], [9.149, 8.58, 10.061], [0.939, 4.784, 11.919], [10.327, 10.011, 12.272], [3.613, 6.975, 6.098], [5.983, 4.29, 12.398], [4.84, 5.851, 14.06], [6.135, 9.835, 6.028], [6.925, 6.913, 12.963], [0.512, 7.299, 8.864], [5.235, 9.921, 11.802], [0.296, 9.447, 7.626], [5.799, 5.492, 6.403], [1.238, 10.357, 13.23], [1.158, 9.342, 10.18], [1.392, 0.257, 21.433], [5.226, 9.012, 20.954], [9.056, 7.315, 19.111], [0.023, 0.261, 22.906], [0.835, 8.847, 17.125], [9.228, 2.007, 22.534], [1.391, 7.257, 21.432], [9.228, 9.006, 22.536], [3.518, 8.835, 17.256], [7.69, 0.887, 12.255], [9.048, 0.28, 18.884], [3.813, 3.817, 19.034], [5.272, 7.26, 22.912], [7.568, 7.328, 17.596], [8.083, 0.257, 22.962], [4.86, 5.506, 18.834], [2.503, 2.007, 21.15], [10.101, 5.522, 18.85], [1.085, 3.638, 19.207], [3.49, 2.091, 17.292], [0.024, 7.26, 22.907], [8.083, 3.758, 22.961], [3.976, 9.006, 22.537], [6.64, 7.258, 21.438], [6.354, 3.827, 19.254], [10.476, 5.513, 20.949], [9.514, 1.713, 12.473], [7.751, 2.008, 21.15], [3.88, 0.242, 19.032], [6.413, 0.316, 19.293], [7.536, 3.806, 17.606], [1.391, 3.758, 21.433], [4.91, 9.023, 18.823], [8.083, 7.256, 22.963], [5.272, 0.259, 22.911], [7.752, 5.508, 21.149], [0.785, 1.992, 17.018], [10.216, 2.056, 18.837], [7.754, 9.007, 21.15], [5.272, 3.759, 22.912], [3.975, 5.507, 22.538], [0.974, 5.582, 17.436], [8.626, 5.551, 17.358], [3.976, 2.006, 22.539], [4.9, 2.011, 18.798], [6.328, 7.2, 19.215], [10.477, 9.012, 20.95], [5.225, 5.512, 20.955], [1.094, 7.371, 19.322], [0.023, 3.759, 22.905], [2.831, 3.758, 22.961], [3.47, 5.616, 17.177], [6.339, 1.992, 17.324], [7.564, 0.301, 17.537], [9.022, 3.751, 19.09], [6.641, 0.256, 21.439], [1.051, 0.26, 19.229], [6.062, 5.382, 17.142], [6.908, 7.271, 15.584], [2.831, 0.257, 22.961], [2.324, 7.236, 17.712], [10.476, 2.012, 20.948], [2.505, 9.008, 21.146], [9.451, 2.812, 14.394], [9.228, 5.507, 22.535], [6.64, 3.758, 21.438], [5.225, 2.013, 20.954], [2.337, 3.808, 17.438], [6.358, 9.147, 17.411], [2.83, 7.257, 22.96], [10.184, 9.009, 18.844], [2.503, 5.508, 21.148], [1.088, 9.605, 14.636], [8.842, 3.658, 12.09], [6.145, 5.698, 15.379], [7.301, 4.436, 15.02], [2.368, 0.231, 17.408], [9.235, 8.153, 14.375], [9.944, 1.89, 15.801], [10.144, 9.232, 15.701], [2.172, 3.804, 15.475], [7.345, 8.184, 14.145], [8.854, 8.85, 17.103], [8.546, 4.207, 13.834], [6.621, 9.774, 13.939], [8.803, 2.252, 17.142], [1.044, 6.731, 14.439], [0.096, 7.544, 12.046], [3.774, 7.226, 19.171], [0.883, 1.415, 13.373], [9.698, 5.136, 11.483], [2.527, 5.2, 14.138]]}, "structure_after_r2SCAN": {"cell_angstrom": [10.5, 10.5, 28.0], "elements": "O O Si Si O O O O O Si O O O Si Si Si O O Si O Si O O Si O Si O Si O O O O O O O Si Si O Si O Si Si Si O O O Si Si O Si O O O O Si O O Si O O O O O O Si O O O O O Si O Hf O O O O Hf Hf Hf O O O O O Hf O Hf O Hf O O O O Hf Hf O O Hf O O O Hf Hf Hf O O O O Hf O O Hf O O Hf Hf O O O O O O O O Hf O Hf O O O O Hf O O O Hf Hf O Hf O O Hf O O O Al O Gd O Al Al O Al O Al O O O O O O Al Gd", "tags": "01011100010100111110101100111011011000000010000101000001101110110101001122121222111121212111222212121112122211222112112212211112111212212221121211111111111111111111", "positions_angstrom": [[4.548, 9.423, 6.078], [9.948, 3.624, 9.037], [1.286, 8.733, 8.688], [0.519, 2.475, 9.551], [5.202, 1.85, 12.838], [4.541, 2.956, 10.473], [8.358, 1.677, 8.249], [8.595, 7.397, 7.542], [8.01, 4.345, 7.354], [3.948, 6.747, 9.988], [7.079, 8.586, 5.589], [10.248, 1.659, 10.656], [4.397, 6.359, 8.465], [4.321, 5.8, 6.969], [3.648, 9.766, 11.176], [4.798, 3.214, 12.043], [9.191, 5.784, 13.082], [9.198, 0.488, 14.839], [10.059, 7.12, 13.47], [0.946, 1.65, 8.231], [9.356, 7.279, 9.027], [2.76, 8.645, 8.0], [5.931, 1.192, 9.462], [5.664, 6.003, 12.42], [8.089, 6.135, 5.363], [7.242, 4.876, 6.009], [9.016, 6.028, 9.978], [4.371, 1.665, 9.506], [3.453, 0.47, 10.087], [6.336, 0.711, 5.107], [3.587, 8.28, 10.458], [2.748, 5.73, 10.365], [6.229, 2.314, 7.146], [2.536, 9.958, 12.368], [3.291, 3.971, 12.327], [0.662, 1.818, 6.62], [0.393, 9.435, 6.013], [3.767, 2.085, 8.081], [6.037, 2.273, 5.548], [2.039, 2.406, 6.044], [8.977, 3.139, 7.818], [6.831, 1.205, 8.147], [10.332, 8.942, 11.052], [0.237, 0.528, 5.714], [6.647, 10.227, 7.526], [4.456, 2.57, 5.408], [3.451, 2.866, 6.663], [6.136, 0.427, 12.666], [1.895, 8.942, 5.571], [2.188, 4.406, 11.104], [9.952, 2.892, 6.535], [6.951, 3.549, 5.037], [3.434, 4.455, 6.945], [9.718, 8.455, 5.42], [8.378, 7.651, 5.955], [5.155, 6.366, 10.964], [1.874, 3.202, 10.085], [3.227, 8.516, 6.426], [9.128, 8.645, 9.991], [0.826, 4.847, 11.835], [10.261, 10.078, 12.218], [3.613, 6.975, 6.098], [5.95, 4.362, 12.297], [4.706, 5.994, 13.791], [6.135, 9.835, 6.028], [6.838, 7.027, 12.778], [0.512, 7.299, 8.864], [5.155, 9.98, 11.745], [0.296, 9.447, 7.626], [5.799, 5.492, 6.403], [1.181, 10.513, 13.119], [1.139, 9.387, 10.154], [0.776, 0.425, 21.035], [4.61, 9.179, 20.556], [8.517, 7.574, 18.744], [-0.593, 0.429, 22.508], [0.268, 8.94, 16.786], [8.612, 2.175, 22.136], [0.775, 7.425, 21.034], [8.612, 9.173, 22.138], [2.955, 8.914, 16.854], [7.57, 0.947, 12.137], [8.453, 0.47, 18.637], [3.21, 4.006, 18.626], [4.656, 7.428, 22.514], [7.084, 7.637, 17.325], [7.467, 0.425, 22.564], [4.303, 5.634, 18.421], [1.887, 2.175, 20.752], [9.504, 5.696, 18.49], [0.49, 3.804, 18.875], [2.949, 2.27, 16.903], [-0.592, 7.428, 22.509], [7.467, 3.926, 22.562], [3.36, 9.174, 22.139], [6.024, 7.425, 21.04], [5.774, 3.982, 18.873], [9.86, 5.681, 20.551], [9.4, 1.749, 12.436], [7.135, 2.175, 20.752], [3.324, 0.374, 18.568], [5.804, 0.522, 18.952], [6.985, 3.923, 17.214], [0.775, 3.925, 21.035], [4.267, 9.109, 18.43], [7.467, 7.424, 22.565], [4.656, 0.427, 22.513], [7.136, 5.676, 20.751], [0.253, 2.191, 16.757], [9.64, 2.197, 18.504], [7.138, 9.174, 20.752], [4.656, 3.927, 22.514], [3.359, 5.674, 22.14], [0.372, 5.689, 17.094], [7.97, 5.771, 17.127], [3.36, 2.174, 22.141], [4.301, 2.185, 18.414], [5.73, 7.345, 18.82], [9.861, 9.179, 20.552], [4.609, 5.68, 20.557], [0.52, 7.522, 18.927], [-0.593, 3.926, 22.507], [2.215, 3.926, 22.562], [2.859, 5.756, 16.616], [5.755, 2.162, 16.977], [6.932, 0.482, 17.313], [8.46, 3.873, 18.639], [6.025, 0.424, 21.041], [0.491, 0.409, 18.824], [5.444, 5.364, 16.733], [6.613, 7.391, 15.344], [2.215, 0.425, 22.563], [1.705, 7.353, 17.278], [9.86, 2.18, 20.55], [1.889, 9.175, 20.748], [9.218, 3.003, 14.155], [8.612, 5.675, 22.137], [6.024, 3.926, 21.04], [4.609, 2.18, 20.556], [1.723, 3.924, 17.084], [5.774, 9.304, 17.1], [2.214, 7.425, 22.562], [9.651, 9.25, 18.484], [1.887, 5.675, 20.75], [1.023, 9.817, 14.566], [8.686, 3.685, 11.873], [5.912, 5.808, 15.113], [7.071, 4.523, 14.843], [1.853, 0.366, 16.876], [9.017, 8.233, 14.162], [9.493, 2.025, 15.522], [9.836, 9.442, 15.304], [1.564, 3.864, 15.141], [7.161, 8.306, 13.958], [8.302, 9.265, 16.733], [8.255, 4.305, 13.558], [6.467, 9.908, 13.901], [8.219, 2.232, 16.751], [0.793, 6.888, 14.442], [0.039, 7.612, 11.979], [3.167, 7.3, 18.724], [0.864, 1.576, 13.15], [9.612, 5.109, 11.34], [2.391, 5.411, 14.188]]}, "run_times": ["melt and quench of 2 cells with the learned potential PET-MAD, 64 runs (164 atoms): 2,095 to 5,584 s each on 4 vCPUs (AMD EPYC, Intel Xeon).", "r²SCAN relaxation in VASP, 128 runs (164 atoms): 663 to 18,390 s each on 16 vCPUs (AMD EPYC, Intel Xeon).", "HSE06 single point in VASP, 4 runs (164 atoms): 1,049 to 1,639 s each on 16 vCPUs (AMD EPYC, Intel Xeon)."]}